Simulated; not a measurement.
{"formula": "FeGe(OH)6", "space_group": "P1", "property": "formation and cohesive energy", "units": {"formation energy": "eV per atom", "cohesive energy": "eV per atom"}, "notes": ["These energies are for 0 K, without zero-point motion, and without spin–orbit coupling unless their method names it.", "The real crystal is in P4₂/n, with its H disordered. This is an ordered model of it.", "The ground states with a U are in PBE+U (U = 3.5 eV on Fe) and r²SCAN+U (U = 2.5 eV on Fe).", "Each ground state has the lowest of a few collinear magnetic orders, which needn't be the real crystal's.", "A method without structure_from relaxed the crystal itself. Its time sums all of its runs on this crystal, with any search of magnetic orders. A method with structure_from starts from that ground state, whose runs its time leaves out, and so does one with relaxed_again_from, which then relaxes the crystal by its own method. Runs on elements and free atoms, which many crystals share, are mostly left out too. Machines differ, so like runs' times can differ severalfold. K-points are counted before symmetry."], "caution": "Some of these results are doubtful; see the notes after them.", "calculated": {"the local density approximation": [{"method": "LDA", "program": "our DFT code", "notes": ["The ground state's runs didn't search the filling of the open d or f shell, so a state of lower energy, perhaps with a gap, may have been missed.", "Its PAW files were made for PBE, and in tests two programs' LDA formation energies typically differed by 0.01 eV per atom, and by 0.02 in oxides."], "values": {"formation energy": -1.4}, "magnetic_order": "ferromagnetic", "vCPU_hours": 25, "longest_run": "Our DFT code, LDA single point (112 atoms, 128 k-points, spin-polarised): 11 min on 16 vCPUs (AMD EPYC)"}], "GGAs": [{"method": "BLYP", "program": "our DFT code", "values": {"formation energy": -1.079}, "magnetic_order": "ferromagnetic, undecided", "vCPU_hours": 15, "longest_run": "Our DFT code, BLYP relaxation (56 atoms, 48 k-points, spin-polarised, 8 steps): 4.3 min on 16 vCPUs (Intel Xeon)"}, {"method": "PBE", "program": "our DFT code", "values": {"formation energy": -1.117}, "magnetic_order": "ferromagnetic", "vCPU_hours": 14, "longest_run": "Our DFT code, PBE single point (112 atoms, 48 k-points, spin-polarised): 4.5 min on 16 vCPUs (Intel Xeon)"}, {"method": "PBEsol", "program": "our DFT code", "notes": ["The ground state's runs didn't search the filling of the open d or f shell, so a state of lower energy, perhaps with a gap, may have been missed."], "values": {"formation energy": -1.208}, "magnetic_order": "ferromagnetic", "vCPU_hours": 24, "longest_run": "Our DFT code, PBEsol relaxation (56 atoms, 240 k-points, spin-polarised, 2 steps): 7.7 min on 16 vCPUs (Intel Xeon)", "notes_on_the_results": {"notes": ["Its formation energy is from hcp Fe (space group P6_3/mmc, antiferromagnetic in PBEsol, unlike the real metal; PBEsol puts this form 37 meV per atom lower than bcc Fe), Ge (space group Fd-3m), O₂ molecules and H₂ molecules."]}}, {"method": "revPBE", "program": "our DFT code", "values": {"formation energy": -0.988}, "magnetic_order": "ferromagnetic, undecided", "vCPU_hours": 20, "longest_run": "Our DFT code, revPBE relaxation (112 atoms, 3×3×3 k-mesh, spin-polarised, 7 steps): 5.4 min on 16 vCPUs (AMD EPYC)"}, {"method": "RPBE", "program": "our DFT code", "values": {"formation energy": -0.985}, "magnetic_order": "ferrimagnetic, undecided", "vCPU_hours": 25, "longest_run": "Our DFT code, RPBE relaxation (112 atoms, 60 k-points, spin-polarised, 2 steps): 9.8 min on 16 vCPUs (AMD EPYC)"}], "GGAs with dispersion forces": [{"method": "optB88-vdW", "program": "VASP 6.6.1", "values": {"formation energy": -1.212}, "magnetic_order": "ferromagnetic, undecided"}, {"method": "PBE+D3", "program": "our DFT code", "caution": "Some of these results are doubtful; see the notes after them.", "values": {"formation energy": -1.183}, "magnetic_order": "ferromagnetic", "vCPU_hours": 17, "longest_run": "Our DFT code, PBE+D3 single point (112 atoms, 48 k-points, spin-polarised): 7.3 min on 16 vCPUs (Intel Xeon)"}, {"method": "revPBE+D3", "program": "our DFT code", "caution": "Some of these results are doubtful; see the notes after them.", "values": {"formation energy": -1.119}, "magnetic_order": "ferromagnetic, undecided", "vCPU_hours": 15, "longest_run": "Our DFT code, revPBE+D3 single point (56 atoms, 128 k-points, spin-polarised): 4.3 min on 16 vCPUs (Intel Xeon)"}, {"method": "rVV10", "program": "VASP 6.6.1", "values": {"formation energy": -1.204}, "magnetic_order": "ferrimagnetic, undecided"}, {"method": "vdW-DF-cx", "program": "VASP 6.6.1", "values": {"formation energy": -1.165}, "magnetic_order": "ferromagnetic, undecided"}, {"method": "vdW-DF2", "program": "VASP 6.6.1", "values": {"formation energy": -1.156}, "magnetic_order": "ferrimagnetic, undecided"}, {"method": "vdW-DF3-opt2", "program": "VASP 6.6.1", "values": {"formation energy": -1.215}, "magnetic_order": "ferromagnetic, undecided"}], "meta-GGAs": [{"method": "LAK", "program": "VASP 6.6.1", "values": {"formation energy": -1.313}, "magnetic_order": "ferrimagnetic, undecided"}, {"method": "MS2", "program": "VASP 6.6.1", "values": {"formation energy": -1.174}, "magnetic_order": "none, undecided"}, {"method": "revTPSS", "program": "VASP 6.6.1", "notes": ["In our tests this functional took one or more elements, which it isn't run on, to energies that seem too low by over 0.1 eV per atom. A compound could do the same."], "values": {"formation energy": -1.035}, "magnetic_order": "ferrimagnetic, undecided"}, {"method": "r²SCAN", "program": "our DFT code", "values": {"formation energy": -1.262, "cohesive energy": 4.09}, "magnetic_order": "ferrimagnetic, undecided", "vCPU_hours": 30, "longest_run": "Our DFT code, r²SCAN single point (112 atoms, 60 k-points, spin-polarised): 14 min on 16 vCPUs (Intel Xeon)"}, {"method": "r²SCAN", "program": "VASP 6.6.1", "values": {"formation energy": -1.262, "cohesive energy": 4.07}, "magnetic_order": "ferrimagnetic, undecided"}, {"method": "r²SCAN+D3", "program": "our DFT code", "caution": "Some of these results are doubtful; see the notes after them.", "values": {"formation energy": -1.296}, "magnetic_order": "ferrimagnetic, undecided", "vCPU_hours": 36, "longest_run": "Our DFT code, r²SCAN+D3 relaxation (112 atoms, 3×3×3 k-mesh, spin-polarised, 7 steps): 15 min on 16 vCPUs (AMD EPYC)"}, {"method": "r²SCAN+D4", "program": "our DFT code", "values": {"formation energy": -1.295}, "magnetic_order": "ferrimagnetic, undecided", "vCPU_hours": 34, "longest_run": "Our DFT code, r²SCAN+D4 relaxation (112 atoms, 60 k-points, spin-polarised, 2 steps): 16 min on 16 vCPUs (Intel Xeon)"}, {"method": "r²SCAN+rVV10", "program": "our DFT code", "values": {"formation energy": -1.304, "cohesive energy": 4.17}, "magnetic_order": "ferrimagnetic, undecided", "vCPU_hours": 25, "longest_run": "Our DFT code, r²SCAN+rVV10 relaxation (112 atoms, 60 k-points, spin-polarised, 2 steps): 9.0 min on 16 vCPUs (Intel Xeon)"}], "functionals with a Hubbard U": [{"method": "PBE+U", "program": "our DFT code", "is_fitted_to_such_measurements": true, "notes": ["The reference energies of O₂, F₂, Cl₂ and each metal with a U, and most values of U, were fitted to measured formation enthalpies, which may have included this crystal's."], "values": {"formation energy": -1.423}, "magnetic_order": "ferrimagnetic, undecided", "vCPU_hours": 14, "longest_run": "Our DFT code, PBE+U search for the lowest filling of the orbitals (56 atoms, 8 k-points, spin-polarised, light settings): 9.8 min on 4 vCPUs (AMD EPYC)"}, {"method": "r²SCAN+U", "program": "our DFT code", "is_fitted_to_such_measurements": true, "notes": ["The reference energies of O₂, F₂, Cl₂ and each metal with a U, and most values of U, were fitted to measured formation enthalpies, which may have included this crystal's."], "values": {"formation energy": -1.356}, "magnetic_order": "ferrimagnetic, undecided", "vCPU_hours": 23, "longest_run": "Our DFT code, r²SCAN+U single point (112 atoms, 64 k-points, spin-polarised): 7.3 min on 16 vCPUs (AMD EPYC)"}], "hybrid functionals": [{"method": "B3LYP", "program": "our DFT code", "values": {"formation energy": -1.258}, "magnetic_order": "ferrimagnetic, undecided", "vCPU_hours": 106, "longest_run": "Our DFT code, B3LYP single point (56 atoms, 16 k-points, spin-polarised): 78 min on 16 vCPUs (Intel Xeon)"}, {"method": "HSE06", "program": "our DFT code", "values": {"formation energy": -1.287}, "magnetic_order": "ferrimagnetic, undecided", "vCPU_hours": 97, "longest_run": "Our DFT code, HSE06 single point (56 atoms, 16 k-points, spin-polarised): 67 min on 16 vCPUs (Intel Xeon)"}, {"method": "HSE06+D3", "program": "our DFT code", "caution": "Some of these results are doubtful; see the notes after them.", "values": {"formation energy": -1.34}, "magnetic_order": "ferrimagnetic, undecided", "vCPU_hours": 105, "longest_run": "Our DFT code, HSE06+D3 single point (56 atoms, 16 k-points, spin-polarised): 1.9 h on 16 vCPUs (AMD EPYC)"}, {"method": "HSEsol", "program": "our DFT code", "values": {"formation energy": -1.361}, "magnetic_order": "ferrimagnetic, undecided", "vCPU_hours": 502, "longest_run": "Our DFT code, HSEsol relaxation (56 atoms, 16 k-points, spin-polarised, 7 steps): 6.3 h on 16 vCPUs (Intel Xeon)"}, {"method": "PBE0", "program": "our DFT code", "values": {"formation energy": -1.291}, "magnetic_order": "ferrimagnetic, undecided", "vCPU_hours": 120, "longest_run": "Our DFT code, PBE0 single point (56 atoms, 16 k-points, spin-polarised): 1.8 h on 16 vCPUs (Intel Xeon)"}, {"method": "r²SCAN0", "program": "our DFT code", "values": {"formation energy": -1.382}, "magnetic_order": "ferrimagnetic, undecided", "vCPU_hours": 118, "longest_run": "Our DFT code, r²SCAN0 single point (56 atoms, 16 k-points, spin-polarised): 1.9 h on 16 vCPUs (Intel Xeon)"}, {"method": "r²SCANh", "program": "our DFT code", "values": {"formation energy": -1.312}, "magnetic_order": "ferrimagnetic, undecided", "vCPU_hours": 114, "longest_run": "Our DFT code, r²SCANh single point (56 atoms, 16 k-points, spin-polarised): 2.0 h on 16 vCPUs (Intel Xeon)"}]}, "without_a_value": [{"methods": ["AM05 in VASP", "BEEF-vdW in VASP"], "why": "It gave no result. It was stopped before it finished."}, {"methods": ["optB86b-vdW in VASP"], "why": "It ran, and gave no value of this that we count. Its report says: Elemental Fe couldn't be calculated in optB86b-vdW, so there is no formation energy."}, {"methods": ["SCAN in VASP"], "why": "Our set-up doesn't run it."}, {"methods": ["OFR2 in VASP"], "why": "Our set-up doesn't run it."}], "notes_on_the_results": {"notes": ["The starting structure is one from the Crystallography Open Database (Ross et al., American Mineralogist, 1988), to which we added H by geometry, with 56 atoms in the primitive cell."], "notes_on_several_methods": [{"methods": "all", "note": "Its relaxed structure has space group P-1."}, {"methods": ["PBE+D3", "revPBE+D3", "r²SCAN+D3", "HSE06+D3"], "note": "D3's coefficients change steeply with this crystal's size, which may have given it a false cell, energy, modulus or magnetic order."}]}}